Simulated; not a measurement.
{"subject": "Diffusion of Ni along the Σ5 (001) twist boundary of Mo (bcc)", "series": ["Solutes and the host's own atoms diffusing along the Σ5 (001) twist boundary of Mo (bcc), in which the moving element changes", "Diffusion of Ni along grain boundaries of Mo (bcc), in which the boundary changes", "Diffusion of Ni along the Σ5 (001) twist boundary of metals, in which the host changes"], "method": "Plane-wave PAW r²SCAN, at a cutoff of 480 eV, with no spin–orbit coupling, zero-point energy, tunnelling or entropy. The periodic cell has 164 sites and one defect, 10.0 Å from its images. Its size is fixed, as are the atoms at its second boundary, 13.1 Å away. The perfect crystal's cell has 128 sites, and meshes that are about as dense. A learned potential proposed the defect's forms and the hops between them, some of several atoms at once, within about 4.5 Å of the boundary. An optimiser of ours then relaxed on r²SCAN's forces the forms that might be lowest, and the forms and saddles of the lowest routes, aiming at 0.03 eV/Å, on 4 k-points and with a Gaussian smearing of 0.25 eV. It passed by those of the host's hops that the potential, corrected by the case's DFT results, put about 0.3 eV or more under their route's top. Hops in which atoms pass from site to site in a ring round the cell were left out. Each relaxed hop was traced from end to end, in steps that move no atom by more than about 1 Å, so a short one may have no points but its ends and its top. No frequencies were calculated. Each energy is a single point on 22 k-points, with a search for lower electronic states, extrapolated from a smearing of 0.15 eV. There the program solves a few k-points and interpolates to the rest, and the search's trials take a coarser mesh. The other methods are such single points on r²SCAN's deciding structures, on 22 k-points, scaled to their own volume of Mo: PBEsol (360 eV, lengths × 0.9932) and RPBE (360 eV, lengths × 1.008). Lengths, charges and moments are r²SCAN's. A route is a chain of hops that carries Ni on without end, at least partly along the named direction, and its migration barrier is its highest point over that defect's lowest form. A guest and its vacancy or extra atom travel together, within about half the cell's width, so routes on which they part are left out. Each activation energy counts from the lowest state in its own cell, so where the boundary binds the mover it can have a higher one than the crystal and still carry more. An activation energy adds the cost of forming that defect from the lowest state of Ni in the same cell, with the host's atoms taken from or given to the perfect crystal.", "known_errors": "In random cases without a gap, a second search, twice as hard and on another potential, changed the easiest direction's value by 0.03 eV on average (2% of the mean value), and by over 0.1 eV in 4 of 32, and the other direction's by 0.02 eV on average (1% of the mean value), and by over 0.1 eV in 3 of 32. In tests, mostly of metals' grain boundaries, a new search in a cell of about twice the area changed the easiest direction's value by 0.15 eV on average (8% of the mean value), and by over 0.1 eV in 7 of 12, and the other direction's by 0.13 eV on average (6% of the mean value), and by over 0.1 eV in 3 of 11. One ordered boundary or interface at 0 K isn't a real one, which is more disordered and has many routes.", "lab_check": "This sort missed its lab check, of activation energies in metals. Differences between guests in one metal were off by 0.41 eV, or 148% of their measured size. Differences between metals' self-diffusion were off by 0.50 eV, or 54% of their measured size. Most guests' measurements are of the triple product, which includes segregation, and were compared with the route's top over the guest in the perfect crystal. The median of three of our higher-energy boundaries stood for a polycrystal. Each was taken in its easiest direction, though a real polycrystal needs the harder ones too.", "clean_boundary": {"method": "r²SCAN", "crystal": "bcc", "sigma": 5, "disorientation_deg": 36.87, "energy_J_m2": 2.285, "excess_volume_A": 0.18, "work_of_separation_J_m2": 4.71, "roomiest_hole_radius_A": 2.09, "roomiest_hole_radius_in_the_bulk_A": 1.76, "repeat_in_coincidence_cells": 1, "found_by": "A search of 1,030 trials on interatomic potentials, ranked by the learned PET-MAD, varied the grains' slide, the boundary's number of atoms and its repeat, at the crystal's composition. r²SCAN relaxed the lowest candidates, and this is the lowest of those that ended soundly, or the simplest that ties with it. Another form lies within 3% of its energy."}, "in_the_perfect_crystal": [{"defect": "Ni on a site", "searched": {"PET-MAD": {"starts": 5, "forms": 1}, "r²SCAN": {"forms": 1}}, "forms": [{"form": "A", "Ni": {"neighbours_A": {"Mo": [2.73, 2.73, 2.73, 2.74, 2.74, 2.74, 2.74, 2.74, 3.09, 3.09, 3.1, 3.1, 3.1, 3.1]}, "next_atom_beyond_those_A": 4.44, "Voronoi_volume_A3": 15.5, "from_the_nearest_Mo_site_A": 0.01, "Bader_charge_e": -0.45, "moment_muB": -0.0}, "over_the_lowest_form_eV": {"r²SCAN": 0.0}}], "lowest_form_over_the_lowest_state_of_Ni_here_eV": {"r²SCAN": 0.0, "PBEsol": 0.0, "RPBE": 0.0}}, {"defect": "Ni in place of Mo, with one Mo vacancy", "searched": {"PET-MAD": {"starts": 25, "forms": 6, "paths": 13}, "r²SCAN": {"forms": 5, "paths": 2}}, "forms": [{"form": "A", "Ni": {"neighbours_A": {"Mo": [2.71, 2.71, 2.72, 2.72, 2.73, 2.73, 2.73, 3.08, 3.08, 3.08, 3.1, 3.1, 3.1]}, "next_atom_beyond_those_A": 4.43, "Voronoi_volume_A3": 16.8, "from_the_nearest_Mo_site_A": 0.01, "Bader_charge_e": -0.47, "moment_muB": -0.0}, "emptiest_Mo_site_before_it_was_emptied": {"neighbours_A": {"Mo": [2.73, 2.73, 2.73, 2.73, 2.73, 2.73, 2.73, 2.73, 3.15, 3.15, 3.15, 3.15, 3.15, 3.15]}, "next_atom_beyond_those_A": 4.46, "Voronoi_volume_A3": 15.6}, "nearest_atom_to_that_site_now_A": 2.66, "Ni_to_that_A": 2.73, "over_the_lowest_form_eV": {"r²SCAN": 0.0}}, {"form": "B", "Ni": {"neighbours_A": {"Mo": [2.7, 2.71, 2.71, 2.71, 2.74, 2.74, 2.74, 2.74, 3.08, 3.09, 3.09, 3.09, 3.12]}, "next_atom_beyond_those_A": 4.41, "Voronoi_volume_A3": 15.7, "from_the_nearest_Mo_site_A": 0.01, "Bader_charge_e": -0.54, "moment_muB": -0.0}, "emptiest_Mo_site_before_it_was_emptied": {"neighbours_A": {"Mo": [2.73, 2.73, 2.73, 2.73, 2.73, 2.73, 2.73, 2.73, 3.15, 3.15, 3.15, 3.15, 3.15, 3.15]}, "next_atom_beyond_those_A": 4.46, "Voronoi_volume_A3": 15.6}, "nearest_atom_to_that_site_now_A": 2.7, "Ni_to_that_A": 3.14, "over_the_lowest_form_eV": {"r²SCAN": 0.31}}], "lowest_form_over_the_lowest_state_of_Ni_here_eV": {"r²SCAN": 2.83, "PBEsol": 2.77, "RPBE": 2.55}, "main_hops": [{"hop": 1, "between_forms": ["A", "A"], "atoms_that_move_A": [["Ni", 2.74]], "Ni_at_the_top": {"neighbours_A": {"Mo": [2.62, 2.62, 2.62, 2.62, 2.62, 2.62]}, "next_atom_beyond_those_A": 3.37, "Voronoi_volume_A3": 18.7, "Bader_charge_e": -0.35, "moment_muB": 0.17}, "top_over_its_two_ends_eV": {"r²SCAN": [0.74, 0.74]}, "top_over_the_lowest_form_eV": {"r²SCAN": 0.74}}, {"hop": 2, "between_forms": ["A", "B"], "atoms_that_move_A": [["Mo", 2.63]], "Mo_at_the_top": {"neighbours_A": {"Mo": [2.58, 2.59, 2.73, 2.73, 2.75], "Ni": [2.61]}, "next_atom_beyond_those_A": 3.11, "Voronoi_volume_A3": 19.0, "Bader_charge_e": 0.18, "moment_muB": 0.0}, "top_over_its_two_ends_eV": {"r²SCAN": [1.22, 0.91]}, "top_over_the_lowest_form_eV": {"r²SCAN": 1.22}}], "lowest_route_in_any_direction": {"hops_in_a_repeat": 5, "repeat_A": 2.74, "highest_hop": 2, "migration_barrier_eV": {"r²SCAN": 1.22, "PBEsol": 1.09, "RPBE": 1.08}}}, {"defect": "Ni as an interstitial, or on a site beside an interstitial Mo atom", "searched": {"PET-MAD": {"starts": 62, "forms": 6, "paths": 277}, "r²SCAN": {"forms": 1, "paths": 1, "further_tops_looked_at": 6}}, "forms": [{"form": "A", "Ni": {"neighbours_A": {"Mo": [2.18, 2.18, 2.18, 2.18]}, "next_atom_beyond_those_A": 2.81, "Voronoi_volume_A3": 12.2, "from_the_nearest_Mo_site_A": 1.75, "Bader_charge_e": -0.78, "moment_muB": 0.0}, "over_the_lowest_form_eV": {"r²SCAN": 0.0}}], "lowest_form_over_the_lowest_state_of_Ni_here_eV": {"r²SCAN": 4.49, "PBEsol": 4.59, "RPBE": 4.41}, "main_hops": [{"hop": 1, "between_forms": ["A", "A"], "atoms_that_move_A": [["Ni", 2.21]], "Ni_at_the_top": {"neighbours_A": {"Mo": [2.11, 2.17, 2.19, 2.45, 2.48]}, "next_atom_beyond_those_A": 3.02, "Voronoi_volume_A3": 12.6, "Bader_charge_e": -0.74, "moment_muB": 0.0}, "top_over_its_two_ends_eV": {"r²SCAN": [0.07, 0.07]}, "top_over_the_lowest_form_eV": {"r²SCAN": 0.07}}], "lowest_route_in_any_direction": {"hops_in_a_repeat": 2, "repeat_A": 3.15, "highest_hop": 1, "migration_barrier_eV": {"r²SCAN": 0.07, "PBEsol": 0.06, "RPBE": 0.05}}}], "at_the_boundary": [{"defect": "Ni on a site", "searched": {"PET-OMAD": {"starts": 30, "forms": 14}, "r²SCAN": {"forms": 2}}, "forms": [{"form": "A", "Ni": {"height_A": 0.54, "neighbours_A": {"Mo": [2.49, 2.5, 2.59, 2.6, 2.61, 2.74, 2.75, 2.79, 2.83, 2.85]}, "next_atom_beyond_those_A": 3.41, "Voronoi_volume_A3": 14.6, "from_the_nearest_Mo_site_A": 0.21, "Bader_charge_e": -0.64, "moment_muB": -0.0}, "over_the_lowest_form_eV": {"r²SCAN": 0.0}}], "lowest_form_over_the_lowest_state_of_Ni_here_eV": {"r²SCAN": 0.0, "PBEsol": 0.0, "RPBE": 0.0}}, {"defect": "Ni in place of Mo, with one Mo vacancy", "searched": {"PET-OMAD": {"starts": 292, "forms": 319, "paths": 614}, "r²SCAN": {"forms": 31, "paths": 16, "further_tops_looked_at": 11}}, "forms": [{"form": "A", "Ni": {"height_A": 0.52, "neighbours_A": {"Mo": [2.42, 2.49, 2.52, 2.59, 2.6, 2.71, 2.84, 2.86, 2.95, 2.99]}, "next_atom_beyond_those_A": 3.45, "Voronoi_volume_A3": 14.8, "from_the_nearest_Mo_site_A": 0.29, "Bader_charge_e": -0.68, "moment_muB": 0.0}, "emptiest_Mo_site_before_it_was_emptied": {"height_A": 0.39, "neighbours_A": {"Mo": [2.51, 2.57, 2.65, 2.66, 2.74, 2.78, 2.9, 2.93, 3.02, 3.02, 3.22, 3.24]}, "next_atom_beyond_those_A": 4.04, "Voronoi_volume_A3": 15.8}, "nearest_atom_to_that_site_now_A": 1.57, "Ni_to_that_A": 4.66, "host_atoms_well_off_their_sites": 1, "over_the_lowest_form_eV": {"r²SCAN": 0.0}}, {"form": "B", "Ni": {"height_A": 0.52, "neighbours_A": {"Mo": [2.42, 2.49, 2.51, 2.59, 2.6, 2.71, 2.84, 2.86, 2.96, 2.99]}, "next_atom_beyond_those_A": 3.45, "Voronoi_volume_A3": 14.8, "from_the_nearest_Mo_site_A": 0.29, "Bader_charge_e": -0.68, "moment_muB": 0.0}, "emptiest_Mo_site_before_it_was_emptied": {"height_A": 0.39, "neighbours_A": {"Mo": [2.52, 2.56, 2.65, 2.67, 2.74, 2.78, 2.9, 2.93, 3.02, 3.02, 3.23, 3.24]}, "next_atom_beyond_those_A": 4.04, "Voronoi_volume_A3": 15.8}, "nearest_atom_to_that_site_now_A": 1.55, "Ni_to_that_A": 4.66, "host_atoms_well_off_their_sites": 1, "over_the_lowest_form_eV": {"r²SCAN": 0.01}}, {"form": "C", "Ni": {"height_A": 0.48, "neighbours_A": {"Mo": [2.4, 2.52, 2.59, 2.6, 2.7, 2.81, 2.87, 2.88, 2.91, 2.92, 3.15]}, "next_atom_beyond_those_A": 3.56, "Voronoi_volume_A3": 15.2, "from_the_nearest_Mo_site_A": 0.28, "Bader_charge_e": -0.63, "moment_muB": 0.0}, "emptiest_Mo_site_before_it_was_emptied": {"height_A": 1.95, "neighbours_A": {"Mo": [2.66, 2.66, 2.67, 2.67, 2.68, 2.68, 2.78, 2.78, 3.05, 3.07, 3.08, 3.26, 3.26]}, "next_atom_beyond_those_A": 4.14, "Voronoi_volume_A3": 15.3}, "nearest_atom_to_that_site_now_A": 1.57, "Ni_to_that_A": 5.35, "host_atoms_well_off_their_sites": 4, "over_the_lowest_form_eV": {"r²SCAN": 0.04}}, {"form": "D", "Ni": {"height_A": 0.63, "neighbours_A": {"Mo": [2.48, 2.51, 2.53, 2.6, 2.65, 2.65, 2.66, 2.74, 2.75, 2.77]}, "next_atom_beyond_those_A": 3.58, "Voronoi_volume_A3": 14.0, "from_the_nearest_Mo_site_A": 0.31, "Bader_charge_e": -0.66, "moment_muB": 0.0}, "emptiest_Mo_site_before_it_was_emptied": {"height_A": 0.39, "neighbours_A": {"Mo": [2.51, 2.57, 2.65, 2.66, 2.74, 2.78, 2.9, 2.93, 3.02, 3.02, 3.22, 3.24]}, "next_atom_beyond_those_A": 4.04, "Voronoi_volume_A3": 15.8}, "nearest_atom_to_that_site_now_A": 2.1, "Ni_to_that_A": 4.49, "over_the_lowest_form_eV": {"r²SCAN": 0.21}}, {"form": "E", "Ni": {"height_A": 0.57, "neighbours_A": {"Mo": [2.48, 2.48, 2.54, 2.58, 2.6, 2.69, 2.69, 2.77, 2.8, 2.81]}, "next_atom_beyond_those_A": 3.46, "Voronoi_volume_A3": 14.1, "from_the_nearest_Mo_site_A": 0.26, "Bader_charge_e": -0.65, "moment_muB": 0.0}, "emptiest_Mo_site_before_it_was_emptied": {"height_A": 0.39, "neighbours_A": {"Mo": [2.52, 2.56, 2.65, 2.67, 2.74, 2.78, 2.9, 2.93, 3.02, 3.02, 3.23, 3.24]}, "next_atom_beyond_those_A": 4.04, "Voronoi_volume_A3": 15.8}, "nearest_atom_to_that_site_now_A": 2.1, "Ni_to_that_A": 4.62, "over_the_lowest_form_eV": {"r²SCAN": 0.25}}, {"form": "F", "Ni": {"height_A": 0.68, "neighbours_A": {"Mo": [2.39, 2.43, 2.5, 2.51, 2.62, 2.64, 2.66, 2.67, 2.73, 2.91]}, "next_atom_beyond_those_A": 3.8, "Voronoi_volume_A3": 13.4, "from_the_nearest_Mo_site_A": 0.58, "Bader_charge_e": -0.71, "moment_muB": 0.0}, "emptiest_Mo_site_before_it_was_emptied": {"height_A": 0.39, "neighbours_A": {"Mo": [2.51, 2.57, 2.65, 2.66, 2.74, 2.78, 2.9, 2.93, 3.02, 3.02, 3.22, 3.24]}, "next_atom_beyond_those_A": 4.04, "Voronoi_volume_A3": 15.8}, "nearest_atom_to_that_site_now_A": 1.75, "Ni_to_that_A": 4.47, "host_atoms_well_off_their_sites": 2, "over_the_lowest_form_eV": {"r²SCAN": 0.49}}, {"form": "G", "Ni": {"height_A": 0.6, "neighbours_A": {"Mo": [2.47, 2.48, 2.53, 2.62, 2.65, 2.67, 2.69, 2.78, 2.8, 2.85]}, "next_atom_beyond_those_A": 3.4, "Voronoi_volume_A3": 14.2, "from_the_nearest_Mo_site_A": 0.36, "Bader_charge_e": -0.72, "moment_muB": 0.0}, "emptiest_Mo_site_before_it_was_emptied": {"height_A": 0.39, "neighbours_A": {"Mo": [2.52, 2.56, 2.65, 2.67, 2.74, 2.78, 2.9, 2.93, 3.02, 3.02, 3.23, 3.24]}, "next_atom_beyond_those_A": 4.04, "Voronoi_volume_A3": 15.8}, "nearest_atom_to_that_site_now_A": 2.1, "Ni_to_that_A": 3.0, "host_atoms_well_off_their_sites": 1, "over_the_lowest_form_eV": {"r²SCAN": 0.83}}], "lowest_form_over_the_lowest_state_of_Ni_here_eV": {"r²SCAN": 1.16, "PBEsol": 1.34, "RPBE": 1.2}, "main_hops": [{"hop": 1, "between_forms": ["one that isn't listed", "one that isn't listed"], "atoms_that_move_A": [["Ni", 2.65], ["Mo", 1.56], ["Mo", 1.56]], "Ni_at_the_top": {"height_A": 0.01, "neighbours_A": {"Mo": [2.37, 2.37, 2.52, 2.52, 2.65, 2.71, 2.71]}, "next_atom_beyond_those_A": 3.25, "Voronoi_volume_A3": 15.3, "Bader_charge_e": -0.55, "moment_muB": 0.0}, "top_over_the_lowest_form_eV": {"r²SCAN": 1.27}}, {"hop": 2, "between_forms": ["F", "D"], "atoms_that_move_A": [["Ni", 2.5], ["Mo", 1.61], ["Mo", 1.55]], "Ni_at_the_top": {"height_A": 0.0, "neighbours_A": {"Mo": [2.37, 2.37, 2.51, 2.52, 2.65, 2.71, 2.72]}, "next_atom_beyond_those_A": 3.25, "Voronoi_volume_A3": 15.3, "Bader_charge_e": -0.55, "moment_muB": -0.0}, "top_over_its_two_ends_eV": {"r²SCAN": [0.81, 1.08]}, "top_over_the_lowest_form_eV": {"r²SCAN": 1.3}}, {"hop": 3, "between_forms": ["A", "one that isn't listed"], "atoms_that_move_A": [["Mo", 2.24], ["Mo", 1.41], ["Mo", 1.25]], "Mo_at_the_top": {"height_A": 0.01, "neighbours_A": {"Mo": [2.41, 2.49, 2.56, 2.74, 2.87]}, "next_atom_beyond_those_A": 3.11, "Voronoi_volume_A3": 17.7, "Bader_charge_e": -0.05, "moment_muB": -0.0}, "top_over_the_lowest_form_eV": {"r²SCAN": 1.31}}, {"hop": 4, "between_forms": ["G", "E"], "atoms_that_move_A": [["Mo", 2.26], ["Mo", 1.31]], "Mo_at_the_top": {"height_A": 0.01, "neighbours_A": {"Mo": [2.41, 2.5, 2.57, 2.74, 2.87]}, "next_atom_beyond_those_A": 3.12, "Voronoi_volume_A3": 17.7, "Bader_charge_e": -0.05, "moment_muB": -0.0}, "top_over_its_two_ends_eV": {"r²SCAN": [0.51, 1.09]}, "top_over_the_lowest_form_eV": {"r²SCAN": 1.33}}], "lowest_route_along_[310]": {"hops_in_a_repeat": 59, "repeat_A": {"[310]": 4.98, "[-130]": 4.98}, "highest_hop": 4, "migration_barrier_eV": {"r²SCAN": 1.33, "PBEsol": 1.21, "RPBE": 1.14}}, "lowest_route_along_[-130]": {"hops_in_a_repeat": 59, "repeat_A": {"[310]": 4.98, "[-130]": 4.98}, "highest_hop": 4, "migration_barrier_eV": {"r²SCAN": 1.33, "PBEsol": 1.21, "RPBE": 1.14}}}, {"defect": "Ni as an interstitial, or on a site beside an interstitial Mo atom", "searched": {"PET-OMAD": {"starts": 265, "forms": 55, "paths": 352}, "r²SCAN": {"forms": 6, "paths": 3}}, "forms": [{"form": "A", "Ni": {"height_A": 2.29, "neighbours_A": {"Mo": [2.3, 2.37, 2.42]}, "next_atom_beyond_those_A": 2.66, "Voronoi_volume_A3": 13.4, "from_the_nearest_Mo_site_A": 0.65, "Bader_charge_e": -0.74, "moment_muB": 0.0}, "Mo_atom_farthest_off_a_site": {"height_A": 0.96, "neighbours_A": {"Ni": [2.3], "Mo": [2.39, 2.5, 2.54, 2.73, 2.76, 2.78]}, "next_atom_beyond_those_A": 2.95, "Voronoi_volume_A3": 14.3, "from_the_nearest_Mo_site_A": 1.65}, "Ni_to_that_A": 2.3, "host_atoms_well_off_their_sites": 1, "over_the_lowest_form_eV": {"r²SCAN": 0.0}}, {"form": "B", "Ni": {"height_A": 2.29, "neighbours_A": {"Mo": [2.3, 2.37, 2.42]}, "next_atom_beyond_those_A": 2.66, "Voronoi_volume_A3": 13.4, "from_the_nearest_Mo_site_A": 0.65, "Bader_charge_e": -0.74, "moment_muB": 0.0}, "Mo_atom_farthest_off_a_site": {"height_A": 0.96, "neighbours_A": {"Ni": [2.3], "Mo": [2.38, 2.5, 2.54, 2.73, 2.76, 2.78]}, "next_atom_beyond_those_A": 2.94, "Voronoi_volume_A3": 14.3, "from_the_nearest_Mo_site_A": 1.65}, "Ni_to_that_A": 2.3, "host_atoms_well_off_their_sites": 1, "over_the_lowest_form_eV": {"r²SCAN": 0.02}}, {"form": "C", "Ni": {"height_A": 0.72, "neighbours_A": {"Mo": [2.27, 2.31, 2.36, 2.55, 2.69, 2.69, 2.75, 2.85]}, "next_atom_beyond_those_A": 2.88, "Voronoi_volume_A3": 13.3, "from_the_nearest_Mo_site_A": 1.38, "Bader_charge_e": -0.74, "moment_muB": 0.0}, "host_atoms_well_off_their_sites": 1, "over_the_lowest_form_eV": {"r²SCAN": 0.08}}, {"form": "D", "Ni": {"height_A": 0.9, "neighbours_A": {"Mo": [2.23, 2.33, 2.34, 2.58, 2.58, 2.61, 2.7, 2.81, 2.88]}, "next_atom_beyond_those_A": 3.21, "Voronoi_volume_A3": 13.0, "from_the_nearest_Mo_site_A": 1.71, "Bader_charge_e": -0.77, "moment_muB": -0.0}, "over_the_lowest_form_eV": {"r²SCAN": 0.45}}], "lowest_form_over_the_lowest_state_of_Ni_here_eV": {"r²SCAN": 0.81, "PBEsol": 0.83, "RPBE": 0.78}, "main_hops": [{"hop": 1, "between_forms": ["one that isn't listed", "one that isn't listed"], "atoms_that_move_A": [["Ni", 3.09]], "Ni_at_the_top": {"height_A": 0.0, "neighbours_A": {"Mo": [2.24, 2.24, 2.45, 2.45, 2.52, 2.53, 2.54]}, "next_atom_beyond_those_A": 3.48, "Voronoi_volume_A3": 13.5, "Bader_charge_e": -0.79, "moment_muB": 0.0}, "top_over_the_lowest_form_eV": {"r²SCAN": 1.62}}, {"hop": 2, "between_forms": ["D", "D"], "atoms_that_move_A": [["Ni", 3.1]], "Ni_at_the_top": {"height_A": 0.0, "neighbours_A": {"Mo": [2.24, 2.24, 2.44, 2.44, 2.53, 2.53, 2.57]}, "next_atom_beyond_those_A": 3.44, "Voronoi_volume_A3": 13.5, "Bader_charge_e": -0.78, "moment_muB": 0.0}, "top_over_its_two_ends_eV": {"r²SCAN": [1.21, 1.21]}, "top_over_the_lowest_form_eV": {"r²SCAN": 1.67}}], "lowest_route_along_[310]": {"hops_in_a_repeat": 4, "repeat_A": {"[310]": 4.98, "[-130]": 4.98}, "highest_hop": 2, "migration_barrier_eV": {"r²SCAN": 1.67, "PBEsol": 1.69, "RPBE": 1.59}}, "lowest_route_along_[-130]": {"hops_in_a_repeat": 4, "repeat_A": {"[310]": 4.98, "[-130]": 4.98}, "highest_hop": 2, "migration_barrier_eV": {"r²SCAN": 1.67, "PBEsol": 1.69, "RPBE": 1.59}}}], "result": {"in the perfect crystal": {"carried_in_r²SCAN_by": "Ni in place of Mo, with one Mo vacancy", "activation_energy_eV": {"r²SCAN": 4.04, "PBEsol": 3.86, "RPBE": 3.63}}, "along [310]": {"carried_in_r²SCAN_by": "Ni as an interstitial, or on a site beside an interstitial Mo atom", "activation_energy_eV": {"r²SCAN": 2.48, "PBEsol": 2.51, "RPBE": 2.34}}, "along [-130]": {"carried_in_r²SCAN_by": "Ni as an interstitial, or on a site beside an interstitial Mo atom", "activation_energy_eV": {"r²SCAN": 2.48, "PBEsol": 2.51, "RPBE": 2.34}}, "segregation_energy_eV_negative_if_bound": {"r²SCAN": -1.27, "PBEsol": -1.2, "RPBE": -1.1}, "easiest_top_over_the_lowest_state_in_the_perfect_crystal_eV": {"r²SCAN": 1.21, "PBEsol": 1.32, "RPBE": 1.24}, "easiest_direction_less_the_perfect_crystal_eV": {"r²SCAN": -1.56, "PBEsol": -1.35, "RPBE": -1.29}, "agreement": "The methods agree on the sign. In r²SCAN, PBEsol and RPBE the activation energy is lower along the boundary. They span 0.27 eV, or 17% of the largest.", "with_the_segregation_energy_counted": {"about": "That difference plus the segregation energy is the change in the activation energy of the flux of Ni, while it's dilute and in equilibrium with the perfect crystal. A strongly bound one soon fills its sites, and then gains less.", "easiest_direction_less_the_perfect_crystal_eV": {"r²SCAN": -2.84, "PBEsol": -2.55, "RPBE": -2.39}, "agreement": "The methods agree on the sign. In r²SCAN, PBEsol and RPBE that flux has a lower activation energy along the boundary. They span 0.45 eV, or 16% of the largest."}, "log10_rates": {"about": "The common logarithm of (kT/h) exp(−E/kT), per second, with that activation energy as E. The prefactor is assumed, and entropies and correlation are left out, so it may be off by a few powers of ten.", "at_100_C": {"easiest direction": {"r²SCAN": -20.6, "PBEsol": -21.0, "RPBE": -18.7, "spread": 2.3}, "perfect crystal": {"r²SCAN": -41.7, "PBEsol": -39.2, "RPBE": -36.1, "spread": 5.6}}, "at_400_C": {"easiest direction": {"r²SCAN": -5.4, "PBEsol": -5.6, "RPBE": -4.4, "spread": 1.2}, "perfect crystal": {"r²SCAN": -17.1, "PBEsol": -15.8, "RPBE": -14.0, "spread": 3.1}}}}, "structures": {"of": "Ni as an interstitial, or on a site beside an interstitial Mo atom, at the boundary, relaxed in r²SCAN", "cell_A": [[9.9636, 0.0, 0.0], [0.0, 9.9636, 0.0], [-1.9842, 1.9842, 26.1971]], "boundary_at_z_A": 13.1, "symbols": "Mo Mo Mo Mo Mo Mo Mo Mo Mo Mo Mo Mo Mo Mo Mo Mo Mo Mo Mo Mo Mo Mo Mo Mo Mo Mo Mo Mo Mo Mo Mo Mo Mo Mo Mo Mo Mo Mo Mo Mo Mo Mo Mo Mo Mo Mo Mo Mo Mo Mo Mo Mo Mo Mo Mo Mo Mo Mo Mo Mo Mo Mo Mo Mo Mo Mo Mo Mo Mo Mo Mo Mo Mo Mo Mo Mo Mo Mo Mo Mo Mo Mo Mo Mo Mo Mo Mo Mo Mo Mo Mo Mo Mo Mo Mo Mo Mo Mo Mo Mo Mo Mo Mo Mo Mo Mo Mo Mo Mo Mo Mo Mo Mo Mo Mo Mo Mo Mo Mo Mo Mo Mo Mo Mo Mo Mo Mo Mo Mo Mo Mo Mo Mo Mo Mo Mo Mo Mo Mo Mo Mo Mo Mo Mo Mo Mo Mo Mo Mo Mo Mo Mo Mo Mo Mo Mo Mo Mo Mo Mo Mo Mo Mo Mo Ni", "lowest_form_A": [[8.54, 0.08, 0.0], [5.4, 1.92, 0.0], [1.43, -0.25, 0.39], [2.55, 2.24, 0.39], [3.64, 0.35, 1.73], [5.33, -3.34, 1.73], [6.58, -0.43, 1.92], [7.37, 2.43, 1.92], [4.48, 3.49, 1.95], [4.99, 2.98, 24.25], [3.92, 5.87, 24.27], [6.05, 0.1, 24.27], [3.14, -1.15, 24.47], [1.84, 2.14, 24.47], [3.74, 1.05, 25.81], [1.25, -0.07, 25.81], [13.52, 5.06, 0.0], [10.38, 6.9, 0.0], [6.41, 4.73, 0.39], [7.53, 7.23, 0.39], [8.62, 5.33, 1.73], [10.31, 1.65, 1.73], [11.56, 4.55, 1.92], [12.35, 7.41, 1.92], [9.46, 8.47, 1.95], [9.97, 7.96, 24.25], [8.91, 10.85, 24.27], [11.03, 5.08, 24.27], [8.13, 3.83, 24.47], [6.83, 7.12, 24.47], [8.72, 6.03, 25.81], [6.23, 4.91, 25.81], [1.5, -0.46, 3.39], [2.49, 2.45, 3.38], [4.49, -1.49, 3.4], [5.46, 1.49, 3.4], [8.49, 0.49, 3.41], [5.49, -3.48, 4.93], [3.5, 0.48, 4.94], [7.48, 2.48, 4.97], [6.49, -0.5, 4.99], [4.5, 3.48, 4.98], [1.51, -0.5, 6.52], [4.5, -1.5, 6.54], [2.5, 2.48, 6.51], [5.5, 1.49, 6.51], [8.49, 0.48, 6.56], [0.52, 1.48, 8.08], [3.51, 0.5, 8.1], [2.52, -2.51, 8.07], [6.5, -0.5, 8.16], [4.52, 3.47, 8.11], [1.54, -0.55, 9.62], [4.5, -1.47, 9.7], [2.45, 2.6, 9.62], [8.52, 0.43, 9.74], [0.57, 1.42, 11.15], [2.63, -2.84, 11.01], [2.72, -0.74, 12.14], [4.76, 3.25, 11.41], [6.08, -0.3, 11.46], [2.43, 2.69, 12.62], [3.55, 5.1, 12.73], [0.91, 0.19, 13.59], [4.78, -2.15, 13.3], [6.72, 2.05, 13.48], [4.12, 0.92, 13.46], [6.04, -0.13, 14.82], [4.83, 3.1, 14.82], [1.94, 1.99, 15.1], [-1.05, 1.08, 15.07], [2.96, -0.98, 15.06], [6.91, 1.99, 16.52], [4.0, 0.99, 16.52], [2.98, 3.99, 16.53], [4.96, -1.98, 16.54], [0.97, -0.0, 16.6], [4.96, 2.99, 18.06], [5.97, -0.0, 18.06], [-1.02, 1.0, 18.12], [1.98, 1.99, 18.13], [2.97, -1.0, 18.13], [6.96, 1.99, 19.66], [2.98, 3.98, 19.66], [3.97, 1.0, 19.67], [4.97, -1.99, 19.67], [0.99, -0.0, 19.69], [4.97, 2.99, 21.21], [5.97, 0.0, 21.22], [3.98, 5.97, 21.22], [1.98, 1.99, 21.27], [3.0, -1.0, 21.27], [6.97, 2.01, 22.79], [2.99, 3.96, 22.8], [-0.0, 2.98, 22.8], [3.95, 0.99, 22.81], [1.03, 0.0, 22.81], [6.49, 4.52, 3.39], [7.47, 7.44, 3.4], [9.47, 3.48, 3.4], [10.44, 6.48, 3.4], [13.48, 5.48, 3.4], [10.47, 1.5, 4.93], [8.48, 5.47, 4.93], [12.46, 7.47, 4.97], [11.47, 4.48, 4.97], [9.48, 8.46, 5.0], [6.49, 4.49, 6.52], [9.48, 3.48, 6.52], [7.49, 7.48, 6.55], [10.47, 6.47, 6.52], [13.47, 5.47, 6.53], [5.5, 6.48, 8.08], [8.47, 5.48, 8.07], [7.52, 2.49, 8.07], [11.44, 4.48, 8.1], [9.48, 8.45, 8.15], [6.5, 4.49, 9.65], [9.48, 3.46, 9.66], [10.44, 6.44, 9.61], [7.49, 7.54, 9.74], [13.51, 5.32, 9.62], [5.5, 6.43, 11.12], [7.61, 2.54, 11.16], [8.38, 5.4, 11.15], [9.83, 8.28, 11.46], [11.19, 4.61, 11.43], [7.46, 7.72, 12.64], [8.4, 10.17, 12.61], [6.38, 4.96, 13.13], [9.53, 3.0, 13.12], [11.75, 7.06, 13.52], [9.2, 5.91, 13.49], [11.09, 4.86, 14.82], [9.81, 8.06, 14.89], [6.92, 6.89, 15.03], [4.01, 6.04, 15.06], [7.96, 3.99, 15.03], [11.9, 6.98, 16.53], [8.98, 5.98, 16.52], [7.94, 8.96, 16.53], [9.92, 3.02, 16.54], [5.97, 4.97, 16.52], [9.93, 7.97, 18.08], [10.95, 4.99, 18.07], [3.97, 5.98, 18.11], [6.96, 6.97, 18.11], [7.96, 3.99, 18.11], [11.94, 6.98, 19.66], [7.96, 8.96, 19.66], [8.96, 5.98, 19.67], [9.95, 2.99, 19.67], [5.97, 4.98, 19.66], [9.95, 7.97, 21.21], [10.95, 4.98, 21.22], [8.96, 10.95, 21.22], [6.96, 6.97, 21.26], [7.98, 3.98, 21.26], [11.95, 6.99, 22.79], [7.97, 8.94, 22.79], [4.98, 7.96, 22.8], [8.93, 5.97, 22.81], [6.02, 4.98, 22.81], [5.6, 1.52, 9.57], [3.61, 0.92, 10.81]], "top_of_the_easiest_route_A": [[8.54, 0.08, 0.0], [5.4, 1.92, 0.0], [1.43, -0.25, 0.39], [2.55, 2.24, 0.39], [3.64, 0.35, 1.73], [5.33, -3.34, 1.73], [6.58, -0.43, 1.92], [7.37, 2.43, 1.92], [4.48, 3.49, 1.95], [4.99, 2.98, 24.25], [3.92, 5.87, 24.27], [6.05, 0.1, 24.27], [3.14, -1.15, 24.47], [1.84, 2.14, 24.47], [3.74, 1.05, 25.81], [1.25, -0.07, 25.81], [13.52, 5.06, 0.0], [10.38, 6.9, 0.0], [6.41, 4.73, 0.39], [7.53, 7.23, 0.39], [8.62, 5.33, 1.73], [10.31, 1.65, 1.73], [11.56, 4.55, 1.92], [12.35, 7.41, 1.92], [9.46, 8.47, 1.95], [9.97, 7.96, 24.25], [8.91, 10.85, 24.27], [11.03, 5.08, 24.27], [8.13, 3.83, 24.47], [6.83, 7.12, 24.47], [8.72, 6.03, 25.81], [6.23, 4.91, 25.81], [1.5, -0.47, 3.38], [2.49, 2.44, 3.38], [4.49, -1.5, 3.4], [5.46, 1.49, 3.4], [8.49, 0.48, 3.41], [5.5, -3.49, 4.93], [3.5, 0.47, 4.92], [7.48, 2.47, 4.97], [6.5, -0.52, 4.98], [4.5, 3.47, 4.98], [1.51, -0.52, 6.52], [4.51, -1.52, 6.53], [2.52, 2.46, 6.5], [5.51, 1.47, 6.52], [8.49, 0.46, 6.54], [0.52, 1.45, 8.05], [3.51, 0.46, 8.07], [2.52, -2.52, 8.09], [6.5, -0.52, 8.14], [4.53, 3.45, 8.11], [1.5, -0.54, 9.67], [4.52, -1.54, 9.68], [5.51, 1.46, 9.65], [2.54, 2.45, 9.59], [8.49, 0.43, 9.68], [0.51, 1.46, 11.12], [2.6, -2.5, 11.2], [3.42, 0.39, 11.16], [4.68, 3.28, 11.33], [6.34, -0.34, 11.36], [2.5, 2.63, 12.67], [3.74, 5.23, 12.64], [1.42, -0.04, 13.07], [4.57, -1.9, 13.1], [6.73, 2.07, 13.48], [4.26, 0.92, 13.5], [6.14, -0.14, 14.84], [4.82, 3.16, 14.84], [1.92, 1.97, 15.02], [-0.94, 1.14, 15.02], [2.98, -0.94, 15.07], [6.91, 2.01, 16.51], [4.0, 1.03, 16.5], [2.96, 4.01, 16.55], [4.94, -1.96, 16.51], [0.98, 0.03, 16.53], [4.95, 3.01, 18.06], [5.96, 0.02, 18.06], [-1.02, 1.02, 18.11], [1.97, 2.01, 18.13], [2.97, -0.96, 18.12], [6.94, 2.01, 19.66], [2.97, 4.0, 19.67], [3.97, 1.01, 19.66], [4.97, -1.97, 19.66], [0.98, 0.02, 19.68], [4.97, 3.0, 21.21], [5.96, 0.02, 21.21], [3.97, 5.98, 21.22], [1.97, 2.0, 21.27], [2.99, -0.99, 21.27], [6.96, 2.01, 22.79], [2.99, 3.96, 22.8], [-0.01, 2.99, 22.81], [3.94, 0.99, 22.81], [1.03, 0.01, 22.81], [6.49, 4.51, 3.38], [7.47, 7.42, 3.39], [9.47, 3.48, 3.39], [10.44, 6.47, 3.4], [13.48, 5.47, 3.4], [10.47, 1.48, 4.92], [8.48, 5.46, 4.93], [12.46, 7.46, 4.97], [11.48, 4.46, 4.94], [9.48, 8.45, 4.99], [6.5, 4.47, 6.52], [9.48, 3.46, 6.5], [7.49, 7.45, 6.54], [10.48, 6.45, 6.52], [13.48, 5.46, 6.51], [5.52, 6.45, 8.08], [8.49, 5.45, 8.07], [7.5, 2.46, 8.08], [11.49, 4.46, 8.0], [9.49, 8.43, 8.14], [6.51, 4.46, 9.66], [9.5, 3.43, 9.59], [10.5, 6.44, 9.65], [7.51, 7.48, 9.69], [13.51, 5.42, 9.6], [5.54, 6.46, 11.13], [7.62, 2.54, 11.17], [8.45, 5.4, 11.18], [9.63, 8.3, 11.36], [11.49, 4.41, 10.91], [7.39, 7.74, 12.7], [8.56, 10.21, 12.71], [6.47, 4.87, 13.1], [9.52, 3.05, 13.1], [11.72, 7.23, 13.55], [9.12, 5.99, 13.53], [10.9, 5.01, 15.29], [9.77, 8.17, 14.86], [6.87, 6.9, 15.04], [3.98, 6.09, 15.0], [7.94, 4.0, 15.08], [11.9, 7.03, 16.6], [8.93, 6.02, 16.61], [7.94, 8.99, 16.55], [9.91, 3.02, 16.6], [5.94, 4.98, 16.53], [9.93, 8.02, 18.09], [10.94, 5.01, 18.2], [3.96, 6.0, 18.11], [6.94, 6.99, 18.12], [7.93, 4.0, 18.15], [11.94, 7.0, 19.69], [7.95, 8.99, 19.67], [8.94, 6.0, 19.7], [9.94, 3.0, 19.7], [5.96, 4.99, 19.68], [9.95, 7.99, 21.22], [10.94, 5.0, 21.26], [8.95, 10.96, 21.23], [6.95, 6.99, 21.27], [7.97, 3.99, 21.28], [11.95, 7.0, 22.8], [7.97, 8.95, 22.8], [4.98, 7.97, 22.8], [8.92, 5.98, 22.82], [6.01, 4.99, 22.81], [1.38, 4.86, 13.1]]}, "run_times": ["search for forms and paths on the learned potential PET-OMAD, 13 runs (163 to 165 atoms): 1 to 742 s each on 8 vCPUs (AMD EPYC 9755).", "search for forms and paths on the learned potential PET-OMAD, 2 runs (163 to 165 atoms): 1,578 to 3,679 s each on 16 vCPUs (AMD EPYC 9755, Intel Xeon 6975P-C).", "force constants on the learned potential PET-OMAD, from which DFT's optimiser starts, 25 runs (163 to 165 atoms): 39 to 143 s each on 8 vCPUs (AMD EPYC 9755).", "r²SCAN relaxations of forms, paths and saddles in the DFT code, 27 runs (163 to 165 atoms): 36 to 208 s each on one H100.", "r²SCAN single point, with a search for lower electronic states, in the DFT code, 26 runs (127 to 165 atoms): 25 to 56 s each on one H100.", "PBEsol stresses of the perfect crystal, for its lattice, in the DFT code (1 atoms): 5 s on 16 vCPUs (AMD EPYC).", "PBEsol single point, with a search for lower electronic states, in the DFT code, 15 runs (127 to 165 atoms): 24 to 30 s each on one H100.", "RPBE stresses of the perfect crystal, for its lattice, in the DFT code (1 atoms): 4 s on 16 vCPUs (AMD EPYC).", "RPBE single point, with a search for lower electronic states, in the DFT code, 15 runs (127 to 165 atoms): 18 to 33 s each on one H100.", "search for forms and paths on the learned potential PET-MAD, 12 runs (127 to 129 atoms): 3 to 3,895 s each on 8 vCPUs (AMD EPYC, Intel Xeon).", "r²SCAN relaxations of forms, paths and saddles in the DFT code, 12 runs (127 to 129 atoms): 460 to 16,765 s each on 16 vCPUs (AMD EPYC, AMD EPYC 9755, Intel Xeon, Intel Xeon 6975P-C, Intel Xeon Platinum 8488C).", "r²SCAN relaxations of forms, paths and saddles in the DFT code, in which at least one calculation stopped for want of memory: 6,796 s on 16 vCPUs (Intel Xeon 6975P-C).", "r²SCAN relaxations of forms, paths and saddles in the DFT code (129 atoms): 4,226 s on 32 vCPUs (AMD EPYC 9755).", "search for forms and paths on the learned potential PET-MAD (129 atoms): 2 s on 16 vCPUs (AMD EPYC 9755).", "r²SCAN single point, with a search for lower electronic states, in the DFT code (128 atoms): 445 s on 16 vCPUs (Intel Xeon).", "PBEsol single point, with a search for lower electronic states, in the DFT code (128 atoms): 26 s on one H200.", "RPBE single point, with a search for lower electronic states, in the DFT code (128 atoms): 15 s on one H200."]}